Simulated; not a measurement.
{"formula": "CaV2O6", "space_group": "C2/m", "property": "barrier to an ion's migration", "of": {"ion": "Ca", "charge": 2, "mechanism": "vacancy", "path": "the easiest"}, "method": {"name": "HSE06 in a supercell, on paths from nudged elastic bands in the learned potential PET-MAD", "program": "The DFT code, with UPET 0.3.1 and ASE 3.30 for the paths", "known_error": "In our tests on 21 barriers of charged defects in insulators, nearly all of them vacancies, HSE06 missed the measured one by 0.16 eV on average and was too low in 17, where r²SCAN missed by 0.13 eV."}, "notes": ["The barrier is the least energy, above the lowest form of one isolated vacancy, at which the hops that were found join into an endless path. The energy to make the vacancy, its binding to other defects, and zero-point motion are left out.", "The supercell has 54 atoms and repeats every 8.8 Å, with the crystal's lattice held. The vacancy is made by removing Ca²⁺, against a uniform background charge, so no polaron goes with it. The lattice is r²SCAN's, and HSE06's own could give another barrier. The potential has no notion of charge, so its own energies may be those of another charge.", "The potential's own figures and the size corrections come from structures that the learned potential PET-MAD relaxed and DFT didn't. The potential was trained on r²SCAN, and has no notion of charge.", "Each energy has its own size correction, for the strain between the defect and its periodic copies, which the potential finds in a cell of 324 atoms. By a sum over point charges, the charge's interaction with its copies makes the barrier too high by about 0.8 eV divided by the static permittivity, which wasn't calculated.", "HSE06 samples the supercell's whole zone with one special k-point.", "The search follows a limited number of forms and hops, and can miss a lower path.", "Fixed settings of the search for hops, unless a run says otherwise: BFGS relaxes the defect's forms to 0.015 eV/Å or for 150 steps, whichever comes first. Each hop is first relaxed halfway along, in up to 5 of the roomiest ways past the atoms in between. Only hops that may bear on a barrier, and a few more, get a band, by one of those ways. Another way gets one only if its middle lies below that band's top, so a lower way can be missed. A band starts with 5 to 9 images between its ends, and has springs of 1 eV/Å² and the improved tangent. FIRE moves it to 0.3 eV/Å or for 25 steps, and then, with its top image climbing and looser limits for the others, to 0.04 eV/Å or for 80 steps. A band that passes a resting place is split there. A top image that hasn't settled is then moved on its own, by BFGS. A hop is given up if its ends relax to other places, if over 0.12 eV/Å is left on its top image, or if an atom jumps over 2.2 Å between images. In a larger cell BFGS relaxes each form and saddle to 0.01 eV/Å or for 110 steps, with a saddle kept from moving along its unstable mode, or along its band if none is found. It counts as lost there if its fastest atom's distance to one of its 4 nearest neighbours changes by over 0.3 Å. Any band still running 120 minutes into the search is stopped, and so is any relaxation at 180 minutes.", "Fixed settings of the denser bands in PET-MAD: up to 12 hops that still have no saddle, and may decide the easiest path or the barrier that was asked for, get such bands from two starts, and keep the lower. Those have 7 to 35 images between their ends, whatever number the run has set, and springs of 5 eV/Å². FIRE moves them whole for up to 250 steps, and only then do their top images climb, by BFGS. They are given up 220 minutes into the search, and in this potential the search's other two limits on time are 180 minutes longer than usual.", "Fixed settings of DFT's correction of a hop: it takes up to 10 quasi-Newton steps, which start from the potential's force constants and move no atom over 0.2 Å. They end once the next is predicted to change the energy by under 0.02 eV, or 0.06 after the last that is allowed, and that change is added. A saddle whose first forces reach 0.15 eV/Å (rms) is also tested by a step off it, if any step is left. HSE06 takes its own such steps after the semilocal functional's, from that one's geometry and force constants wherever it has settled the cell.", "The remaining notes are on the crystal's structure and ground state.", "A crystal with this formula and space group has been made, but this one began from another, predicted structure, and needn't have the same arrangement of atoms.", "In our tests on thirteen oxides of pentavalent V, the gap in r²SCAN was from 13% narrower than the measured one to 30% wider, and more often wider."], "values": {"barrier_eV": 1.14, "path_crosses_the_crystal": "along b", "hops_calculated_in_DFT": [{"between": "two Ca sites", "length_Å": 3.58, "direction": "along b", "saddle_above_the_lowest_form_eV": 1.14}], "neighbours_of_the_moving_ion": {"at_the_limiting_saddle": "4 O at 2.13 to 2.35 Å, 1 more O at 2.94 Å and 3 V at 3.11 to 3.56 Å", "nearest_other_atom_there": "O at 3.17 Å", "nearest_O_there_had_they_not_moved": "1.61 to 2.63 Å", "nearest_O_when_it_is_on_its_lattice_site": "6 at 2.31 to 2.34 Å"}, "size_correction_in_the_barrier_eV": -0.07, "by_the_learned_potential_alone": {"barrier_eV": 0.97, "energies_along_the_limiting_hop_without_size_correction_eV": [0.0, 0.21, 0.73, 1.02, 1.02, 1.04, 0.75, 0.25, 0.0], "limiting_hop_bows_by_Å": 0.9}}, "structure": {"cell": {"a": 9.358, "b": 3.579, "c": 7.126, "beta": 111.8}, "sites": [["Ca", "2a", 0, 0, 0], ["V", "4i", 0.1883, 0, 0.6384], ["O", "4i", 0.0308, 0, 0.6928], ["O", "4i", 0.3026, 0, 0.4349], ["O", "4i", 0.3318, 0, 0.8645]], "relaxed_in": "r²SCAN", "starting_structure": "a calculated one from the Alexandria database"}, "ground_state": {"method": "r²SCAN", "program": "dft", "energy_above_hull_meV_per_atom": 7, "magnetic_order": "none"}, "notes_on_the_results": {"notes": ["For comparison, r²SCAN by the DFT code puts the limiting saddle 1.10 eV above the same form of the vacancy, with the same correction for the cell's size, where HSE06 has 1.14.", "On the vacancy as r²SCAN had relaxed it, HSE06 found forces of 0.63 eV/Å (rms), and took 1 step, which moved atoms by up to 0.09 Å. On the saddle as r²SCAN had relaxed it, HSE06 found forces of 0.66 eV/Å (rms), and took 1 step, which moved atoms by up to 0.10 Å.", "Of 2 candidate hops, the potential has a finished band for each. With no correction for the cell's size, it has the limiting hop's top at 1.04 eV. The lowest hop that this calculation left to the potential is one of 5.01 Å along ⟨110⟩, with its top at 2.22 eV.", "In the supercell the potential has 1.04 eV for the saddle that limits its own easiest path, and on the same structures, with no atom moved, a second potential, PET-OMat, has 0.98 eV.", "The remaining notes are on the crystal's structure and ground state.", "The crystal lies 7 meV per atom above another structure of this formula, one from the Materials Project in space group C2/m too but 14% larger in volume."]}, "run_times": {"this_property": ["HSE06 single point, 6 runs: from 10 s (9 atoms, 30 k-points) to 42 s (53 atoms, 1 k-point, charged cell) on 16 vCPUs (Intel Xeon), summing to 3.0 min.", "r²SCAN single point, 6 runs: from 8 s (9 atoms, 30 k-points) to 17 s (53 atoms, 1 k-point, charged cell) on 4 vCPUs (Intel Xeon), summing to 80 s.", "The learned potential PET-MAD, relaxations and nudged elastic bands for a vacancy's hops, then single points of the smaller cell in PET-OMat (53 atoms, at least 2 paths, minima and saddles relaxed again with 323 atoms): 4.9 min on 16 vCPUs (AMD EPYC).", "The learned potential PET-MAD, finite-difference Hessian to precondition DFT's steps, 2 runs (53 atoms): 49 to 53 s each on 4 vCPUs (AMD EPYC).", "Together these used 2.3 vCPU-hours."]}}